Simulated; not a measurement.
{"formula": "ScPd4Ga3", "space_group": "R-3m", "property": "plasma frequency and Fermi velocity", "method": {"name": "r²SCAN", "program": "The DFT code and BoltzTraP2 26.3.1", "known_error": "In our tests on 28 metals, its plasma frequencies missed the measured ones by 13% in the median and were mostly too high, most of all in the magnets Fe and FeSn, at 1.7 and 2.6 times the measured."}, "notes": ["BoltzTraP2 interpolated the bands from 512 irreducible k-points. The sums over the Fermi surface are at 300 K, without spin–orbit coupling. The plasma frequency is Drude's, unscreened. All electrons are taken to have one mean free path λ, which isn't calculated. Correlations that make electrons heavier are left out."], "values": {"plasma_frequency_eV": 5.53, "rms_fermi_velocity_1e5_m_per_s": 6.89, "resistivity_times_mean_free_path_1e-16_ohm_m2": 11.4, "lowest_plasma_frequency_eV": 4.67, "highest_plasma_frequency_eV": 5.91, "resistivity_times_mean_free_path_along_best_axis_1e-16_ohm_m2": 10.0, "resistivity_times_mean_free_path_along_worst_axis_1e-16_ohm_m2": 15.8}, "structure": {"cell": {"a": 4.432, "c": 21.534}, "sites": [["Sc", "3a", 0, 0, 0], ["Pd", "6c", 0, 0, 0.1298], ["Pd", "6c", 0, 0, 0.3845], ["Ga", "3b", 0, 0, 0.5], ["Ga", "6c", 0, 0, 0.2553]], "relaxed_in": "r²SCAN", "starting_structure": "a calculated one from the Alexandria database"}, "ground_state": {"method": "r²SCAN", "program": "dft", "energy_above_hull_meV_per_atom": 55, "magnetic_order": "none"}, "notes_on_the_results": {"notes": ["The plasma frequency is 5.91 eV in the ab plane and 4.67 along c, with a root mean square of 5.53. On their own k-mesh, these sums have 0.38 states per eV and atom at the Fermi level.", "The resistivity times λ is 10.0 × 10⁻¹⁶ Ω m² in the ab plane and 15.8 along c, with a harmonic mean of 11.4."]}, "run_times": {"this_property": ["r²SCAN single point with band energies, 2 runs (8 atoms, 392 k-points): 20 s (bands at 88 k-points) and 39 s (bands at 169 k-points) on 4 vCPUs (Intel Xeon).", "r²SCAN single point with band energies, 3 runs (8 atoms, 392 k-points): from 11 s (bands at 320 k-points) to 12 s (bands at 512 k-points) on 16 vCPUs, summing to 34 s.", "BoltzTraP2, band interpolation and Boltzmann transport, 3 runs (8 atoms, 5 bands): from 9 s (88 irreducible k-points) to 9 s (512 irreducible k-points) on 4 vCPUs (Intel Xeon), summing to 27 s.", "Together these used 15 vCPU-minutes."]}}